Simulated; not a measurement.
{"subject": "A step of wet etching: the Si–F bond of Si(OH)₃–F, attacked in water by H₃O⁺ (hydrolysis), with 6 further water molecules", "context": "The molecule can be a dissolved product of etching. The etchant is met in acid baths. Clusters and etchants are crossed systematically, so this needn't be a workable etch, and one step's rate isn't a film's etch rate.", "cluster_smiles": "O[Si:1](O)(O)[F:2]", "etchant_smiles": "[OH3+:3]", "numbered_atoms": "1 is the centre, 2 leaves it, and 3 or an atom like it attacks. Protons on N, O, S and halogens are free to move, so the names are of the starting forms.", "total_charge": 1, "method": {"search": "A learned potential (OrbMol-v2), with a correction for the solvent that we fitted to DFT, searched at random for the complexes, intermediates and saddles, with protons passing directly or by way of the other molecules. It kept only paths on which the named etchant breaks the named bond, though a water may bind the centre too, and which leave the cluster's other bonds whole. So an attack by another of the molecules, on another bond or on a capping group may be faster. Most of that search ran on a quicker network that we taught to copy the potential, which then refined the lowest. All structures are closed shells, so no path by way of radicals, or of the solid's own electrons and holes, was searched.", "structures_and_vibrations": "B3LYP-D4 in PySCF, in a C-PCM continuum of water with SMD's radii (but at least 2 Å for metals), then converged the lowest candidates, followed each saddle downhill to both its ends by relaxations in short steps, and gave the vibrations, by differences of its forces. Its basis is def2-SVP on H to F, and def2-TZVP on heavier atoms without the main groups' f functions, with diffuse functions on N, chalcogens and halogens. Every structure, vibration and energy here is from DFT or beyond. ", "energies": "Final energies are single points by PySCF, in the def2-TZVPD basis with density fitting, in SMD's continuum of water at 25 °C, with SMD18's radii for Br and I and at least 2 Å for each metal. Elements past Kr have def2's scalar-relativistic core potentials, and there is no other relativity, no spin–orbit coupling and no counterpoise correction. The second continuum is C-PCM, with 1.2 times the van der Waals radii (1.32 Å for H, and at least 2.4 Å for metals) and no surface tensions. The values in a vacuum are on the same structures. There most ions with two or more negative charges don't bind their last electrons, which only the basis holds in. CCSD(T) is a composite estimate of its basis limit in a vacuum, with ωB97M-V's solvation energy added: Hartree–Fock in quadruple zeta, MP2's correlation extrapolated from triple and quadruple zeta (both by PySCF), and Psi4's DLPNO-CCSD(T) less its local MP2 in triple zeta, with its normal cut-offs, but for a tight one on pairs and looser ones on triples. The bases are jun-cc-pV(n+d)Z for H, B to F and Al to Cl, cc-pwCVnZ for the d block, and aug-cc-pwCVnZ less its highest diffuse shell for the heavier p block, with core potentials from Cu on. The d block's outer cores and the heavier p block's d shells are correlated, and other cores are frozen. On 14 small reactions of ours, the local approximation was 0.014 eV (0.6% of their mean size) from canonical CCSD(T) on average, and at most 0.04 eV (3%), and bound every complex a little too weakly.", "charges_and_bond_orders": "Charges, Wiberg's bond orders (both in intrinsic atomic orbitals) and frontier levels are ωB97M-V's in SMD. Atoms are numbered by their lines in that point's own structure, and angles are in degrees.", "free_energies": "A free energy adds to each method's energy the zero-point and thermal terms of a rigid rotor and harmonic oscillator, with Grimme's free-rotor entropy for soft modes, at 1 mol/L. Each state is the lowest arrangement that was found for it, with no symmetry number or entropy of conformers, so values are for one bond. Changes of conformer and of hydrogen bonds, the moves of protons away from an intermediate's centre or within the reactants' and products' complexes, and a metal's uptake of water are all taken to be fast.", "barriers_and_rates": "The barrier is the largest rise in free energy along the path, from the separate reactants, their complex, or any intermediate that is reached before that rise's top. B3LYP-D4, with estimated thermal terms, judges which minima off the path are so reached. But where such a minimum seemed deep enough to raise the barrier, and its way in lay within about 30 kJ/mol of that top, ωB97M-V at 25 °C settles it for all methods. Every method's barrier is along the path that is lowest by ωB97M-V, which needn't be its own lowest. Rates are Eyring's, with no tunnelling or recrossing. The continuum is that of pure water at 25 °C at every temperature, which is a rough stand-in for a hot or concentrated bath, and its own entropy is counted in the energy. Bringing molecules together costs a gas's entropy here, so a barrier from the separate reactants probably grows too fast with temperature, by roughly 15 kJ/mol in 100 K, and these rates give no reliable activation energy."}, "known_errors": "These calculations missed their check against measurements, in every method. On 31 measured rates of molecules in water, ωB97M-V's barriers are 13 kJ/mol (17%) off on average, which is over a hundredfold in rate. It orders 49 of 53 clearly different pairs of molecules' rates rightly, but its differences are about as far off as the measured ones are large. Against 19 etch rates of Si, Ge and their compounds, each taken as one site's barrier, it's 27 kJ/mol (30%) off, and orders only 16 of 21 clear pairs rightly, so it doesn't predict selectivities. Its 22 activation energies are 30 kJ/mol (51%) too low on average. No molecule tested an oxidation, fluoride's attack on Si, or any bond of Si or Ge but Si–O, and nothing tested HfO₂, ZrO₂, a low-k film or any III–V compound but AlN. H₃O⁺ has to stay beside the bond, and one of its own few waters attacks, so its barrier is probably higher than in a bath. Water's own path also runs in such a bath, so a barrier above water's doesn't mean that this etchant slows the step. In our own tests, three new searches in place of the one, with an earlier and less thorough way of following them up, moved 102 barriers by 4 kJ/mol (6%) on average, 13 of them by over 10, and by at most 26. Converging and vibrating the structures again in a triple-zeta basis on every atom moved 21 smaller cases' barriers by 1.2 kJ/mol (1.4%) on average, and by at most 4. The forces leave out the grid's response. Adding it, on a finer grid, moved 34 structures' free energies by 0.3 kJ/mol on average (0.4% of a typical barrier), and by at most 3.", "separate_reactants": {"about": "The zero of every level is the cluster alone at 1 mol/L, and the etchant together with its waters at 1 mol/L, each in the continuum. The etchant's waters are arranged as in a further search, for forms with fewer hydrogen bonds, whose softer vibrations lower the free energy. ", "cluster": {"centre": "Si2", "centre's_charge": 2.03, "centre's_neighbours": [{"atoms": "Si2–F5", "group": "F, which leaves", "length_ang": 1.612, "bond_order": 0.62, "charge": -0.59, "hydrogen_bonds_accepted": 0}, {"atoms": "Si2–O1", "group": "OH", "length_ang": 1.621, "bond_order": 0.77, "charge": -0.91, "hydrogen_bonds_accepted": 0, "angle_from_the_leaving_atom": 109}, {"atoms": "Si2–O3", "group": "OH", "length_ang": 1.624, "bond_order": 0.77, "charge": -0.92, "hydrogen_bonds_accepted": 0, "angle_from_the_leaving_atom": 107}, {"atoms": "Si2–O4", "group": "OH", "length_ang": 1.617, "bond_order": 0.77, "charge": -0.91, "hydrogen_bonds_accepted": 0, "angle_from_the_leaving_atom": 111}], "highest_filled_eV": -11.903, "lowest_empty_eV": 0.567}, "etchant_with_its_waters": {"molecules": "H₃O⁺ + 6 H₂O", "highest_filled_eV": -11.662, "imaginary_modes_counted_as_real_per_cm": ["61i", "9i"]}}, "mechanism": "associative: the centre takes a new group, and the bond breaks afterwards", "lowest_path_found": [{"point": "the reactants' complex", "molecules": "SiH₃O₃F + H₃O⁺ + 6 H₂O", "energy_without_thermal_terms_by_ωB97M-V_kJ_per_mol": -63.5, "centre": "Si2", "centre's_charge": 2.0, "centre's_neighbours": [{"atoms": "Si2–F5", "group": "F, which leaves", "length_ang": 1.609, "bond_order": 0.62, "charge": -0.59, "hydrogen_bonds_accepted": 0}, {"atoms": "Si2–O1", "group": "OH", "length_ang": 1.632, "bond_order": 0.74, "charge": -0.91, "hydrogen_bonds_accepted": 1, "angle_from_the_leaving_atom": 107}, {"atoms": "Si2–O3", "group": "OH", "length_ang": 1.623, "bond_order": 0.78, "charge": -0.93, "hydrogen_bonds_accepted": 0, "angle_from_the_leaving_atom": 105}, {"atoms": "Si2–O4", "group": "OH", "length_ang": 1.615, "bond_order": 0.8, "charge": -0.94, "hydrogen_bonds_accepted": 0, "angle_from_the_leaving_atom": 107}]}, {"point": "saddle 1", "what": "Between the two ends of its descents, Si2–O11 forms.", "unstable_mode_per_cm": "135i", "that_mode_mostly_changes": ["Si2–O11"], "free_energy_at_25_C_kJ_per_mol": {"ωB97M-V": 51.6, "PBE0-D3(BJ)": 52.9, "r²SCAN-D4": 47.5, "LC-ωPBE-D3(BJ)": 58.7, "ωB97M-V in C-PCM": 56.7}, "energy_without_thermal_terms_by_ωB97M-V_kJ_per_mol": -38.6, "centre": "Si2", "centre's_charge": 1.96, "centre's_neighbours": [{"atoms": "Si2–F5", "group": "F, which leaves", "length_ang": 1.648, "bond_order": 0.56, "charge": -0.62, "hydrogen_bonds_accepted": 0}, {"atoms": "Si2–O1", "group": "OH", "length_ang": 1.668, "bond_order": 0.67, "charge": -0.87, "hydrogen_bonds_accepted": 1, "angle_from_the_leaving_atom": 98}, {"atoms": "Si2–O3", "group": "OH", "length_ang": 1.624, "bond_order": 0.79, "charge": -0.93, "hydrogen_bonds_accepted": 0, "angle_from_the_leaving_atom": 98}, {"atoms": "Si2–O4", "group": "OH", "length_ang": 1.642, "bond_order": 0.75, "charge": -0.91, "hydrogen_bonds_accepted": 0, "angle_from_the_leaving_atom": 95}, {"atoms": "Si2–O11", "group": "OH₂", "length_ang": 2.257, "bond_order": 0.22, "charge": -0.74, "hydrogen_bonds_accepted": 0, "angle_from_the_leaving_atom": 175}]}, {"point": "intermediate 1", "what": "an adduct", "molecules": "SiH₅O₄F + H₃O⁺ + 5 H₂O", "free_energy_at_25_C_kJ_per_mol": {"ωB97M-V": 41.0, "PBE0-D3(BJ)": 38.7, "r²SCAN-D4": 33.2, "LC-ωPBE-D3(BJ)": 43.6, "ωB97M-V in C-PCM": 46.4}, "energy_without_thermal_terms_by_ωB97M-V_kJ_per_mol": -54.6, "centre": "Si2", "centre's_charge": 1.94, "centre's_neighbours": [{"atoms": "Si2–F5", "group": "F, which leaves", "length_ang": 1.705, "bond_order": 0.52, "charge": -0.64, "hydrogen_bonds_accepted": 0}, {"atoms": "Si2–O1", "group": "OH", "length_ang": 1.661, "bond_order": 0.73, "charge": -0.92, "hydrogen_bonds_accepted": 0, "angle_from_the_leaving_atom": 93}, {"atoms": "Si2–O3", "group": "OH", "length_ang": 1.673, "bond_order": 0.69, "charge": -0.89, "hydrogen_bonds_accepted": 1, "angle_from_the_leaving_atom": 93}, {"atoms": "Si2–O4", "group": "OH", "length_ang": 1.683, "bond_order": 0.66, "charge": -0.86, "hydrogen_bonds_accepted": 1, "angle_from_the_leaving_atom": 92}, {"atoms": "Si2–O11", "group": "OH₂", "length_ang": 1.848, "bond_order": 0.42, "charge": -0.71, "hydrogen_bonds_accepted": 0, "angle_from_the_leaving_atom": 179}]}, {"point": "saddle 2", "what": "Between the two ends of its descents, H27 moves from O11 to O6.", "unstable_mode_per_cm": "553i", "that_mode_mostly_changes": ["O11–H27", "O6–H27"], "free_energy_at_25_C_kJ_per_mol": {"ωB97M-V": 56.1, "PBE0-D3(BJ)": 48.7, "r²SCAN-D4": 40.0, "LC-ωPBE-D3(BJ)": 55.7, "ωB97M-V in C-PCM": 66.0}, "energy_without_thermal_terms_by_ωB97M-V_kJ_per_mol": -36.4, "note": "By ωB97M-V, with the thermal terms, it lies under a neighbouring minimum, and so is no barrier from that side.", "centre": "Si2", "centre's_charge": 1.92, "centre's_neighbours": [{"atoms": "Si2–F5", "group": "F, which leaves", "length_ang": 1.757, "bond_order": 0.46, "charge": -0.63, "hydrogen_bonds_accepted": 1}, {"atoms": "Si2–O1", "group": "OH", "length_ang": 1.683, "bond_order": 0.67, "charge": -0.88, "hydrogen_bonds_accepted": 1, "angle_from_the_leaving_atom": 90}, {"atoms": "Si2–O3", "group": "OH", "length_ang": 1.68, "bond_order": 0.68, "charge": -0.88, "hydrogen_bonds_accepted": 1, "angle_from_the_leaving_atom": 90}, {"atoms": "Si2–O4", "group": "OH", "length_ang": 1.661, "bond_order": 0.73, "charge": -0.92, "hydrogen_bonds_accepted": 0, "angle_from_the_leaving_atom": 92}, {"atoms": "Si2–O11", "group": "OH", "length_ang": 1.789, "bond_order": 0.49, "charge": -0.78, "hydrogen_bonds_accepted": 1, "angle_from_the_leaving_atom": 177}], "other_changing_bonds": [{"atoms": "O6–H27", "length_ang": 1.201, "bond_order": 0.43}, {"atoms": "O11–H27", "length_ang": 1.217, "bond_order": 0.41}]}, {"point": "intermediate 2", "what": "an adduct", "molecules": "SiH₄O₄F⁻ + 2 H₃O⁺ + 4 H₂O", "free_energy_at_25_C_kJ_per_mol": {"ωB97M-V": 59.8, "PBE0-D3(BJ)": 52.9, "r²SCAN-D4": 44.1, "LC-ωPBE-D3(BJ)": 59.9, "ωB97M-V in C-PCM": 70.3}, "energy_without_thermal_terms_by_ωB97M-V_kJ_per_mol": -37.4, "centre": "Si2", "centre's_charge": 1.91, "centre's_neighbours": [{"atoms": "Si2–F5", "group": "F, which leaves", "length_ang": 1.771, "bond_order": 0.45, "charge": -0.63, "hydrogen_bonds_accepted": 1}, {"atoms": "Si2–O1", "group": "OH", "length_ang": 1.69, "bond_order": 0.66, "charge": -0.88, "hydrogen_bonds_accepted": 1, "angle_from_the_leaving_atom": 89}, {"atoms": "Si2–O3", "group": "OH", "length_ang": 1.682, "bond_order": 0.67, "charge": -0.87, "hydrogen_bonds_accepted": 1, "angle_from_the_leaving_atom": 89}, {"atoms": "Si2–O4", "group": "OH", "length_ang": 1.665, "bond_order": 0.72, "charge": -0.92, "hydrogen_bonds_accepted": 0, "angle_from_the_leaving_atom": 91}, {"atoms": "Si2–O11", "group": "OH", "length_ang": 1.765, "bond_order": 0.52, "charge": -0.84, "hydrogen_bonds_accepted": 1, "angle_from_the_leaving_atom": 177}]}, {"point": "saddle 3", "what": "Between the two ends of its descents, Si2–F5 breaks, H16 moves from O8 to O10 and H25 moves from O10 to F5.", "unstable_mode_per_cm": "179i", "that_mode_mostly_changes": ["Si2–F5", "F5–H25"], "free_energy_at_25_C_kJ_per_mol": {"ωB97M-V": 81.7, "PBE0-D3(BJ)": 74.8, "r²SCAN-D4": 66.8, "LC-ωPBE-D3(BJ)": 82.4, "ωB97M-V in C-PCM": 91.9}, "energy_without_thermal_terms_by_ωB97M-V_kJ_per_mol": -9.8, "centre": "Si2", "centre's_charge": 1.92, "centre's_neighbours": [{"atoms": "Si2–F5", "group": "F, which leaves", "length_ang": 2.162, "bond_order": 0.23, "charge": -0.64, "hydrogen_bonds_accepted": 1}, {"atoms": "Si2–O1", "group": "OH", "length_ang": 1.664, "bond_order": 0.69, "charge": -0.88, "hydrogen_bonds_accepted": 1, "angle_from_the_leaving_atom": 82}, {"atoms": "Si2–O3", "group": "OH", "length_ang": 1.66, "bond_order": 0.7, "charge": -0.88, "hydrogen_bonds_accepted": 1, "angle_from_the_leaving_atom": 82}, {"atoms": "Si2–O4", "group": "OH", "length_ang": 1.647, "bond_order": 0.75, "charge": -0.91, "hydrogen_bonds_accepted": 0, "angle_from_the_leaving_atom": 82}, {"atoms": "Si2–O11", "group": "OH", "length_ang": 1.68, "bond_order": 0.65, "charge": -0.89, "hydrogen_bonds_accepted": 1, "angle_from_the_leaving_atom": 177}], "other_changing_bonds": [{"atoms": "F5–H25", "length_ang": 1.361, "bond_order": 0.24}, {"atoms": "O8–H16", "length_ang": 1.424, "bond_order": 0.25}, {"atoms": "O10–H16", "length_ang": 1.068, "bond_order": 0.58}, {"atoms": "O10–H25", "length_ang": 1.06, "bond_order": 0.59}]}, {"point": "the products' complex", "molecules": "SiH₄O₄ + F⁻ + 2 H₃O⁺ + 4 H₂O", "energy_without_thermal_terms_by_ωB97M-V_kJ_per_mol": -37.0, "centre": "Si2", "centre's_charge": 1.95, "centre's_neighbours": [{"atoms": "Si2–F5", "group": "F, which leaves", "length_ang": 3.612, "bond_order": 0, "charge": -0.63, "hydrogen_bonds_accepted": 3}, {"atoms": "Si2–O1", "group": "OH", "length_ang": 1.649, "bond_order": 0.7, "charge": -0.89, "hydrogen_bonds_accepted": 1}, {"atoms": "Si2–O3", "group": "OH", "length_ang": 1.64, "bond_order": 0.73, "charge": -0.91, "hydrogen_bonds_accepted": 1}, {"atoms": "Si2–O4", "group": "OH", "length_ang": 1.631, "bond_order": 0.76, "charge": -0.91, "hydrogen_bonds_accepted": 0}, {"atoms": "Si2–O11", "group": "OH", "length_ang": 1.624, "bond_order": 0.79, "charge": -0.94, "hydrogen_bonds_accepted": 0}]}], "barrier": {"range_over_the_methods_kJ_per_mol": 25.1, "that_range_as_percent_of_ωB97M-V's_barrier": 31, "by_ωB97M-V_it_runs": "from the separate reactants to saddle 3", "its_parts_by_ωB97M-V_kJ_per_mol": {"energy_in_a_vacuum": -14.3, "the_continuum": 4.5, "zero_point_energy": 20.2, "thermal_enthalpy": -13.1, "minus_T_times_entropy": 84.4}, "the_same_rise_by_the_structures'_B3LYP-D4_kJ_per_mol": 70.5}, "rates": [{"celsius": 25, "barrier_by_ωB97M-V_kJ_per_mol": 81.7, "log10_of_the_rate_per_second_with_1_mol_per_L_of_etchant": {"ωB97M-V": -1.5, "PBE0-D3(BJ)": -0.3, "r²SCAN-D4": 1.1, "LC-ωPBE-D3(BJ)": -1.6, "ωB97M-V in C-PCM": -3.3}, "log10_of_the_dilute_rate_constant_from_the_separate_reactants_by_ωB97M-V_L_per_mol_s": -1.5}, {"celsius": 80, "barrier_by_ωB97M-V_kJ_per_mol": 96.6, "log10_of_the_rate_per_second_with_1_mol_per_L_of_etchant": {"ωB97M-V": -1.4, "PBE0-D3(BJ)": -0.4, "r²SCAN-D4": 0.8, "LC-ωPBE-D3(BJ)": -1.5, "ωB97M-V in C-PCM": -2.9}}, {"celsius": 160, "barrier_by_ωB97M-V_kJ_per_mol": 118.4, "log10_of_the_rate_per_second_with_1_mol_per_L_of_etchant": {"ωB97M-V": -1.3, "PBE0-D3(BJ)": -0.5, "r²SCAN-D4": 0.5, "LC-ωPBE-D3(BJ)": -1.4, "ωB97M-V in C-PCM": -2.6}}], "another_path": {"mechanism": "associative: the centre takes a new group, and the bond breaks afterwards", "points": ["the reactants' complex", "saddle 1", "intermediate 1", {"point": "saddle 4", "what": "Between the two ends of its descents, Si2–F5 breaks, H16 moves from O8 to O10, H26 moves from O10 to F5 and H27 moves from O11 to O6.", "unstable_mode_per_cm": "192i", "that_mode_mostly_changes": ["Si2–F5", "F5–H26"], "free_energy_at_25_C_kJ_per_mol": {"ωB97M-V": 86.7, "PBE0-D3(BJ)": 84.0, "r²SCAN-D4": 73.5, "LC-ωPBE-D3(BJ)": 89.0, "ωB97M-V in C-PCM": 100.2}, "energy_without_thermal_terms_by_ωB97M-V_kJ_per_mol": -0.6, "centre": "Si2", "centre's_charge": 1.91, "centre's_neighbours": [{"atoms": "Si2–F5", "group": "F, which leaves", "length_ang": 2.187, "bond_order": 0.22, "charge": -0.65, "hydrogen_bonds_accepted": 1}, {"atoms": "Si2–O1", "group": "OH", "length_ang": 1.664, "bond_order": 0.7, "charge": -0.88, "hydrogen_bonds_accepted": 1, "angle_from_the_leaving_atom": 81}, {"atoms": "Si2–O3", "group": "OH", "length_ang": 1.66, "bond_order": 0.71, "charge": -0.87, "hydrogen_bonds_accepted": 1, "angle_from_the_leaving_atom": 81}, {"atoms": "Si2–O4", "group": "OH", "length_ang": 1.642, "bond_order": 0.75, "charge": -0.91, "hydrogen_bonds_accepted": 0, "angle_from_the_leaving_atom": 84}, {"atoms": "Si2–O11", "group": "OH", "length_ang": 1.681, "bond_order": 0.64, "charge": -0.89, "hydrogen_bonds_accepted": 1, "angle_from_the_leaving_atom": 174}], "other_changing_bonds": [{"atoms": "F5–H26", "length_ang": 1.36, "bond_order": 0.24}, {"atoms": "O6–H27", "length_ang": 1.036, "bond_order": 0.64}, {"atoms": "O8–H16", "length_ang": 1.455, "bond_order": 0.24}, {"atoms": "O10–H16", "length_ang": 1.059, "bond_order": 0.6}, {"atoms": "O10–H26", "length_ang": 1.064, "bond_order": 0.58}, {"atoms": "O11–H27", "length_ang": 1.534, "bond_order": 0.19}]}, "the products' complex"], "barrier_at_25_C_kJ_per_mol": {"ωB97M-V": 86.7, "PBE0-D3(BJ)": 84.0, "r²SCAN-D4": 73.5, "LC-ωPBE-D3(BJ)": 89.0, "ωB97M-V in C-PCM": 100.2}}, "net_reaction": {"about": "That bond's reaction with the neutral reagent, between separate molecules in the continuum with no explicit water, each at 1 mol/L but for water, which is pure. Against eight measured equilibria, ωB97M-V's net reactions are 28 kJ/mol (109%) too favourable for the four in which HF replaces a borate's OH, and 6 (47%) off on average for the rest. Against the NBS tables (Wagman et al., J. Phys. Chem. Ref. Data 11, Suppl. 2, 1982), ωB97M-V in SMD hydrates a lone HF 14 kJ/mol (43%) too weakly, and a water 4 kJ/mol (16%) too strongly, which by itself makes the side with HF too high.", "smiles": "O + O[Si](O)(O)F >> F + O[Si](O)(O)O", "free_energy_at_25_C_kJ_per_mol": {"ωB97M-V": 34.2, "PBE0-D3(BJ)": 32.8, "r²SCAN-D4": 36.2, "LC-ωPBE-D3(BJ)": 33.0, "CCSD(T)": 35.1, "ωB97M-V in C-PCM": 31.8}, "energy_without_thermal_terms_by_ωB97M-V_kJ_per_mol": 40.0}, "starts_in_the_search": 9013, "series": ["Si–F, with OH or F on the centre, in which what changes is the number of F groups on the centre", "Si–F, with OH or OSiH₃ on the centre, in which what changes is the number of OSiH₃ groups on the centre", "Si(OH)₃–F with each etchant"], "structures_ang": {"the separate cluster": ["O -1.087 -1.129 0.441", "Si -0.142 0.113 -0.001", "O 1.451 -0.195 -0.054", "O -0.678 0.520 -1.471", "F -0.366 1.325 1.038", "H -0.945 -1.585 1.284", "H 1.980 -0.239 0.757", "H -0.212 1.190 -1.994"], "the reactants' complex": ["O 1.789 0.391 0.592", "Si 1.827 0.820 -0.983", "O 0.584 1.766 -1.422", "O 2.033 -0.502 -1.887", "F 3.132 1.735 -1.203", "O -1.987 0.087 0.774", "O -0.029 -1.476 1.413", "O -1.385 2.405 1.630", "O -1.660 0.260 -1.786", "O -0.185 -1.873 -2.488", "O 1.253 2.295 2.407", "O -0.440 -3.528 -0.395", "H 1.635 1.099 1.274", "H -0.291 1.335 -1.588", "H 1.241 -1.044 -2.159", "H -1.752 1.026 1.145", "H -1.923 0.138 -0.242", "H -1.254 -0.553 1.081", "H 0.082 -1.682 2.355", "H 0.730 -0.891 1.165", "H -1.933 2.688 2.378", "H -0.454 2.418 1.959", "H -2.412 0.482 -2.356", "H -1.247 -0.568 -2.150", "H -0.287 -2.570 -1.782", "H -0.252 -2.327 -3.342", "H 1.764 3.114 2.296", "H 1.402 2.023 3.327", "H 0.260 -4.195 -0.328", "H -0.242 -2.873 0.314"], "saddle 1": ["O -1.657 1.537 -1.485", "Si -2.226 -0.019 -1.290", "O -1.154 -1.225 -1.472", "O -3.578 -0.252 -0.387", "F -2.987 -0.171 -2.743", "O -0.685 -1.763 2.447", "O 2.221 0.384 -2.295", "O 1.389 -1.520 -0.573", "O 1.031 1.756 1.308", "O 1.814 -0.728 1.995", "O -1.330 0.324 0.753", "O 0.862 2.212 -1.212", "H -1.987 1.987 -2.280", "H -0.294 -1.272 -0.990", "H -3.476 -0.116 0.566", "H 1.910 0.168 -3.189", "H -0.795 -2.674 2.130", "H -1.134 -1.735 3.306", "H 1.975 -0.393 -1.727", "H 1.425 1.481 -1.704", "H -0.576 0.935 0.902", "H 1.669 -2.439 -0.701", "H 1.457 0.926 1.645", "H 1.159 2.444 1.979", "H 2.544 -1.017 2.563", "H 0.994 -1.148 2.348", "H -1.139 -0.466 1.310", "H 1.648 -1.282 0.352", "H 1.030 2.093 -0.214", "H -0.111 1.975 -1.343"], "intermediate 1": ["O -2.763 -1.510 -1.366", "Si -2.128 -0.302 -0.420", "O -2.081 -0.393 1.250", "O -1.283 0.939 -1.180", "F -3.576 0.596 -0.410", "O 0.838 -1.669 -2.621", "O 1.152 2.732 1.469", "O 2.630 -0.305 -0.933", "O 0.008 0.628 2.749", "O 1.378 -1.228 1.358", "O -0.570 -1.297 -0.408", "O 1.156 1.768 -0.897", "H -3.666 -1.337 -1.670", "H -2.861 -0.004 1.673", "H -1.829 1.707 -1.409", "H 2.042 2.869 1.830", "H 0.937 -2.586 -2.923", "H 0.554 -1.168 -3.403", "H 0.747 2.015 2.021", "H 1.198 2.170 0.053", "H -0.102 -1.456 -1.278", "H 2.165 -0.854 -1.602", "H 1.040 -0.592 2.036", "H -0.205 0.624 3.694", "H 1.526 -2.069 1.817", "H 0.132 -1.248 0.312", "H -0.799 0.306 2.279", "H 2.359 -0.698 -0.072", "H 1.790 0.945 -0.925", "H 0.210 1.420 -1.022"], "saddle 2": ["O -0.364 0.202 -1.797", "Si -0.792 1.615 -0.988", "O -1.015 1.650 0.677", "O -0.950 3.001 -1.890", "F -2.489 1.207 -1.193", "O 2.352 0.925 0.954", "O 0.234 0.002 2.373", "O -0.768 -2.015 1.108", "O 0.883 -1.987 -0.866", "O -2.992 -1.230 0.067", "O 0.933 1.986 -0.691", "O 3.431 -1.143 -0.266", "H -1.118 -0.243 -2.215", "H -1.942 1.542 0.939", "H -1.827 3.132 -2.278", "H -1.659 -1.685 0.717", "H 1.733 0.531 1.619", "H 2.825 0.146 0.521", "H 0.062 0.147 3.317", "H -0.261 0.704 1.873", "H -0.113 -2.103 0.326", "H -0.394 -1.269 1.695", "H 0.776 -2.692 -1.525", "H 0.513 -1.162 -1.282", "H -2.924 -0.360 -0.380", "H -3.704 -1.132 0.718", "H 1.644 1.439 0.131", "H 1.460 2.135 -1.490", "H 3.885 -1.760 0.329", "H 2.580 -1.584 -0.503"], "intermediate 2": ["O 0.225 0.203 -2.202", "Si -0.289 1.573 -1.357", "O -0.644 1.456 0.284", "O -0.456 3.005 -2.190", "F -1.966 1.134 -1.720", "O 2.598 0.393 0.528", "O 1.512 -1.641 -0.764", "O -0.651 -2.425 0.462", "O 0.830 0.749 2.406", "O -2.654 -1.327 -0.733", "O 1.372 1.970 -0.913", "O -0.378 -1.642 2.866", "H -0.488 -0.265 -2.663", "H -1.562 1.212 0.474", "H -1.313 3.118 -2.625", "H -1.436 -1.951 0.002", "H 2.070 0.473 1.386", "H 2.343 -0.492 0.130", "H 2.014 -2.300 -1.269", "H 1.109 -1.010 -1.423", "H 0.206 -2.168 -0.017", "H -0.578 -2.096 1.442", "H 0.943 1.442 3.075", "H 0.248 1.128 1.692", "H -3.418 -1.229 -0.144", "H -2.482 -0.429 -1.093", "H 2.107 1.115 -0.126", "H 1.922 2.265 -1.654", "H 0.039 -0.744 2.818", "H -1.222 -1.516 3.328"], "saddle 3": ["O -0.765 0.442 -1.666", "Si -0.660 1.742 -0.633", "O -0.438 1.466 0.988", "O -1.434 3.119 -1.101", "F -2.675 1.131 -0.144", "O 3.286 1.098 -0.221", "O 0.815 -0.663 2.168", "O -0.949 -2.353 0.859", "O 0.666 -1.838 -1.354", "O -3.108 -1.144 0.559", "O 0.929 2.191 -0.946", "O 2.528 -1.247 0.332", "H -1.659 0.078 -1.753", "H -1.277 1.330 1.455", "H -2.399 3.075 -1.029", "H -2.178 -1.652 0.694", "H 2.430 1.531 -0.484", "H 2.902 -0.312 0.066", "H 0.447 0.184 1.815", "H 1.053 -0.508 3.095", "H -0.379 -1.840 1.476", "H -0.449 -2.338 0.011", "H 0.210 -0.990 -1.588", "H 0.837 -2.310 -2.183", "H -2.931 -0.141 0.270", "H -3.577 -1.140 1.412", "H 3.867 1.174 -0.994", "H 1.099 2.503 -1.847", "H 1.937 -1.067 1.143", "H 1.872 -1.520 -0.400"], "the products' complex": ["O -1.202 0.870 0.864", "Si 0.256 1.483 1.334", "O 1.235 0.227 1.727", "O -0.043 2.352 2.682", "F 1.698 1.191 -1.964", "O -0.368 0.222 -2.662", "O 2.254 -0.936 -0.493", "O -2.266 1.666 -1.479", "O 0.146 -2.123 2.734", "O -0.059 -2.049 -1.309", "O 0.889 2.435 0.181", "O -1.484 -1.709 0.818", "H -1.638 1.241 0.053", "H 1.688 -0.239 0.974", "H 0.699 2.744 3.166", "H 2.243 -0.166 -1.117", "H -1.115 0.755 -2.257", "H -0.366 -0.679 -2.221", "H 3.151 -1.305 -0.518", "H -0.961 -1.948 -0.025", "H -2.230 2.612 -1.697", "H 0.576 0.692 -2.375", "H -0.239 -2.066 3.623", "H 0.615 -1.268 2.588", "H -0.026 -2.905 -1.765", "H 0.868 -1.832 -1.023", "H 1.227 2.015 -0.657", "H -3.185 1.396 -1.642", "H -1.470 -0.692 0.840", "H -0.893 -1.984 1.619"], "saddle 4": ["O -0.213 -0.156 -1.482", "Si -0.597 1.211 -0.614", "O -1.077 1.090 0.970", "O -1.157 2.484 -1.488", "F -2.612 0.415 -0.918", "O 2.276 -0.006 1.125", "O 1.514 -1.939 -0.411", "O -0.687 -2.461 1.253", "O 0.331 -0.334 2.786", "O -2.798 -1.791 0.066", "O 0.969 1.708 -0.261", "O 2.550 2.432 -2.324", "H -0.971 -0.612 -1.877", "H -2.010 0.855 1.083", "H -2.063 2.386 -1.815", "H -1.901 -2.039 0.572", "H 1.646 -0.151 1.913", "H 2.152 -0.833 0.543", "H 2.080 -2.459 -1.003", "H 0.956 -1.352 -0.982", "H 0.074 -2.476 0.630", "H -0.416 -1.808 1.937", "H 0.315 -0.072 3.719", "H -0.239 0.306 2.291", "H -3.524 -1.806 0.713", "H -2.745 -0.819 -0.361", "H 1.822 0.749 0.578", "H 1.529 1.984 -1.033", "H 2.216 2.099 -3.172", "H 2.580 3.396 -2.437"]}, "run_times": ["search by a learned potential (OrbMol-v2) plus a model of solvation (30 atoms): 866 s on 32 vCPUs (AMD EPYC).", "convergence of saddles, with the descents to their ends, by B3LYP-D4 in C-PCM water, in PySCF, 4 runs (30 atoms): 556 to 1,069 s each on 8 vCPUs (AMD EPYC).", "relaxation of the lowest candidates by B3LYP-D4 in C-PCM water, in PySCF, 6 runs (30 atoms): 93 to 523 s each on 8 vCPUs (AMD EPYC, Intel Xeon).", "vibrations by B3LYP-D4 in C-PCM water, in PySCF, 8 runs (30 atoms): 450 to 719 s each on 32 vCPUs (AMD EPYC, Intel Xeon).", "def2-TZVPD single points in PySCF, in four functionals in SMD water, and in ωB97M-V also in C-PCM and a vacuum, 10 runs (30 atoms): 496 to 711 s each on 8 vCPUs (AMD EPYC, Intel Xeon).", "search by a learned potential (OrbMol-v2) plus a model of solvation, 4 runs (2 to 9 atoms): 10 to 208 s each on 4 vCPUs (AMD EPYC).", "relaxation of the lowest candidates by B3LYP-D4 in C-PCM water, in PySCF, 5 runs (2 to 22 atoms): 12 to 239 s each on 4 vCPUs (AMD EPYC).", "vibrations by B3LYP-D4 in C-PCM water, in PySCF, 4 runs (2 to 9 atoms): 7 to 67 s each on 4 vCPUs (AMD EPYC).", "search by a learned potential (OrbMol-v2) plus a model of solvation (22 atoms): 898 s on 16 vCPUs (AMD EPYC).", "vibrations by B3LYP-D4 in C-PCM water, in PySCF (22 atoms): 265 s on 16 vCPUs (AMD EPYC).", "def2-TZVPD single points in PySCF, in four functionals in SMD water, and in ωB97M-V also in C-PCM and a vacuum, 5 runs (2 to 22 atoms): 11 to 389 s each on 4 vCPUs (AMD EPYC, Intel Xeon)."]}